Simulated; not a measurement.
{"formula": "Nb6WIn", "space_group": "Pm-3", "property": "optical response and colour of a metal", "method": {"name": "r²SCAN", "program": "dft", "known_error": "In our tests on 21 metals, its reflectance near 633 nm missed the measured one by 4 percentage points in the median, but by 19 to 28 in copper, TiN and AuAl₂, and in an earlier test by 38 in VN."}, "notes": ["The spectrum is that of independent particles, without local fields or spin–orbit coupling. The free electrons' damping isn't calculated, but taken as 0.1 eV. The transitions between bands are smeared by 0.1 eV, and their lifetimes, which would smooth peaks and dips, are left out.", "A reflectance is a flat surface's at normal incidence, and the colour is that of its mirror reflection in daylight. They and ε are means over polarisations. The film is free-standing and has that mean ε, and the sunlight is AM1.5G. The sphere is far smaller than the wavelength, and a value for a range is a mean over photon energy.", "The lowest plasmon is taken as the first energy at which ε₁ rises through zero with an ε₂ under 2, or under 5 if that zero is sharp. The strongest peak of energy loss can lie far higher. Over 8 eV ε₁ often grazes zero, so the plasmon can be many eV wide, and another zero could have counted. Its energy hasn't been tested against measurement."], "values": {"unscreened_plasma_energy_of_free_electrons_eV": 3.25, "lowest_plasmon_eV": 20.34, "interband_onset_eV": null, "reflectance_percent": {"450 nm": 60, "550 nm": 63, "633 nm": 62, "650 nm": 63}, "permittivity_at_633_nm": {"ε1": -5.5, "ε2": 28}, "interband_ε2": {"0.5 eV": 131, "0.75 eV": 82, "1 eV": 78, "1.25 eV": 56, "1.5 eV": 42, "2 eV": 28, "3 eV": 17, "5 eV": 11}, "plasmonic_quality_−ε1/ε2_at_633_nm": 0.2, "colour_CIELAB": {"L*": 83, "a*": -1, "b*": 3, "C*": 3}, "sunlight_absorbed_by_an_opaque_piece_percent": 33, "daylight_through_a_10_nm_film_percent": 16, "absorption_of_a_small_sphere_in_water_um2_per_um3": {"400 to 700 nm": 12, "700 to 1350 nm": 3.0}, "mean_interband_ε2_from_800_to_2500_nm": 73}, "structure": {"cell": {"a": 5.253}, "sites": [["Nb", "6f", 0.2404, 0, 0.5], ["W", "1a", 0, 0, 0], ["In", "1b", 0.5, 0.5, 0.5]], "relaxed_in": "r²SCAN", "starting_structure": "a calculated one from the Alexandria database"}, "ground_state": {"method": "r²SCAN", "program": "dft", "energy_above_hull_meV_per_atom": 5, "magnetic_order": "none"}, "notes_on_the_results": {"notes": ["The mean ε₁ first rises through zero at 0.76 eV, but with an ε₂ of 84 that is too damped to count as a plasmon. The lowest zero that is sharp, or has little loss, is the plasmon at 20.34 eV.", "The mean ε₂ of the transitions between bands is already over 1 at 0.3 eV, the lowest energy that is looked at, so no onset is given. A clear window, in which it stays under 1 just above the plasmon, is looked for only where the plasmon lies under 5 eV.", "The absorption of a small sphere of it in water has no strong, clear peak between 0.5 and 5 eV, but rises to 48 μm² per μm³ by 5 eV. The sphere's plasmon needs ε₁ near −3.5 and a small ε₂."]}, "run_times": {"this_property": ["r²SCAN single point with independent-particle optics (8 atoms, 432 k-points, 132 bands, k·p interpolation between the k-points): 55 s on 4 vCPUs (AMD EPYC)."]}}